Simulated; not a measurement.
{"formula": "C10H9CuN2O8", "space_group": "P-1", "property": "electric field gradients and quadrupole couplings", "method": {"name": "r²SCAN+rVV10", "program": "dft", "known_error": "In our tests on 74 crystals, 83 quadrupole couplings of various elements lay typically 10% from the measured ones, and within 25% four times in five, though small ones can be far off."}, "notes": ["The gradients are for atoms at rest. Vzz is the tensor's principal value of largest size. A coupling is the size of eQVzz/h, for the isotope's tabulated quadrupole moment Q (Stone, IAEA, INDC(NDS)-0833, 2021). A site's number counts its element's sites in the structure's order.", "Our tests had no ²H, and no ¹⁴N in a molecule. Where water or a CH₃, NH₃ or NH₄ group turns, a measured coupling is an average, and can be far smaller.", "The remaining notes are on the crystal's structure and ground state.", "r²SCAN binds monovalent Cu in oxides too weakly against divalent Cu and the metal, by about 0.1 eV for each Cu atom in our test against measurement. So it makes Cu₂O unstable against CuO and Cu, though the real one is stable.", "r²SCAN+rVV10 puts Cu's and Ag's filled d levels too high, so such a compound's gap is typically 0.6 to 1.1 eV too narrow, and can close."], "caution": "Some of these results are doubtful; see the notes after them.", "values": {"sites": {"N1": {"Vzz_1e21_V_per_m2": -7.4, "asymmetry": 0.97, "isotope": "14N", "quadrupole_coupling_size_MHz": 3.66, "highest_NQR_line_MHz": 3.63}, "N2": {"Vzz_1e21_V_per_m2": 8.71, "asymmetry": 0.09, "isotope": "14N", "quadrupole_coupling_size_MHz": 4.31, "highest_NQR_line_MHz": 3.32}, "H1": {"Vzz_1e21_V_per_m2": 2.78, "asymmetry": 0.06, "isotope": "2H", "quadrupole_coupling_size_MHz": 0.192, "highest_NQR_line_MHz": 0.147}, "H2": {"Vzz_1e21_V_per_m2": 2.88, "asymmetry": 0.2, "isotope": "2H", "quadrupole_coupling_size_MHz": 0.199, "highest_NQR_line_MHz": 0.159}, "H3": {"Vzz_1e21_V_per_m2": 2.18, "asymmetry": 0.17, "isotope": "2H", "quadrupole_coupling_size_MHz": 0.151, "highest_NQR_line_MHz": 0.12}, "H4": {"Vzz_1e21_V_per_m2": 4.01, "asymmetry": 0.1, "isotope": "2H", "quadrupole_coupling_size_MHz": 0.277, "highest_NQR_line_MHz": 0.215}, "H5": {"Vzz_1e21_V_per_m2": 4.08, "asymmetry": 0.1, "isotope": "2H", "quadrupole_coupling_size_MHz": 0.282, "highest_NQR_line_MHz": 0.219}, "H6": {"Vzz_1e21_V_per_m2": 3.4, "asymmetry": 0.14, "isotope": "2H", "quadrupole_coupling_size_MHz": 0.235, "highest_NQR_line_MHz": 0.185}, "H7": {"Vzz_1e21_V_per_m2": 3.44, "asymmetry": 0.14, "isotope": "2H", "quadrupole_coupling_size_MHz": 0.237, "highest_NQR_line_MHz": 0.186}, "H8": {"Vzz_1e21_V_per_m2": 1.95, "asymmetry": 0.1, "isotope": "2H", "quadrupole_coupling_size_MHz": 0.135, "highest_NQR_line_MHz": 0.104}, "H9": {"Vzz_1e21_V_per_m2": 2.87, "asymmetry": 0.04, "isotope": "2H", "quadrupole_coupling_size_MHz": 0.198, "highest_NQR_line_MHz": 0.151}, "Cu": {"Vzz_1e21_V_per_m2": 10.2, "asymmetry": 0.96, "Vzz_axis": "at 88° to its shortest bond (to O)", "isotope": "63Cu", "quadrupole_coupling_size_MHz": 54.3, "highest_NQR_line_MHz": 31.1}, "C1": {"Vzz_1e21_V_per_m2": 2.78, "asymmetry": 0.29}, "C2": {"Vzz_1e21_V_per_m2": 3.23, "asymmetry": 0.26}, "C3": {"Vzz_1e21_V_per_m2": 2.12, "asymmetry": 0.77}, "C4": {"Vzz_1e21_V_per_m2": 2.48, "asymmetry": 0.9}, "C5": {"Vzz_1e21_V_per_m2": 2.22, "asymmetry": 0.4}, "C6": {"Vzz_1e21_V_per_m2": 2.86, "asymmetry": 0.35}, "C7": {"Vzz_1e21_V_per_m2": 3.44, "asymmetry": 0.76}, "C8": {"Vzz_1e21_V_per_m2": 3.76, "asymmetry": 0.68}, "C9": {"Vzz_1e21_V_per_m2": 3.46, "asymmetry": 0.11}, "C10": {"Vzz_1e21_V_per_m2": 2.21, "asymmetry": 0.42}, "O1": {"Vzz_1e21_V_per_m2": 12.3, "asymmetry": 0.25, "isotope": "17O", "quadrupole_coupling_size_MHz": 7.64, "highest_NQR_line_MHz": 2.26}, "O2": {"Vzz_1e21_V_per_m2": -13.9, "asymmetry": 0.79, "isotope": "17O", "quadrupole_coupling_size_MHz": 8.58, "highest_NQR_line_MHz": 2.35}, "O3": {"Vzz_1e21_V_per_m2": -13.6, "asymmetry": 0.78, "isotope": "17O", "quadrupole_coupling_size_MHz": 8.45, "highest_NQR_line_MHz": 2.32}, "O4": {"Vzz_1e21_V_per_m2": -14.4, "asymmetry": 0.16, "isotope": "17O", "quadrupole_coupling_size_MHz": 8.93, "highest_NQR_line_MHz": 2.66}, "O5": {"Vzz_1e21_V_per_m2": 12.7, "asymmetry": 0.6, "isotope": "17O", "quadrupole_coupling_size_MHz": 7.85, "highest_NQR_line_MHz": 2.22}, "O6": {"Vzz_1e21_V_per_m2": -13.4, "asymmetry": 0.18, "isotope": "17O", "quadrupole_coupling_size_MHz": 8.29, "highest_NQR_line_MHz": 2.47}, "O7": {"Vzz_1e21_V_per_m2": 12.0, "asymmetry": 0.38, "isotope": "17O", "quadrupole_coupling_size_MHz": 7.45, "highest_NQR_line_MHz": 2.18}, "O8": {"Vzz_1e21_V_per_m2": 12.2, "asymmetry": 0.7, "isotope": "17O", "quadrupole_coupling_size_MHz": 7.53, "highest_NQR_line_MHz": 2.09}}}, "structure": {"cell": {"a": 6.457, "b": 9.542, "c": 9.343, "alpha": 96.79, "beta": 107.1, "gamma": 94.92}, "sites": [["N", "2i", 0.028, 0.1634, 0.2014], ["N", "2i", 0.1561, 0.9327, 0.8683], ["H", "2i", 0.0461, 0.3365, 0.8813], ["H", "2i", -0.0087, 0.2658, 0.1988], ["H", "2i", 0.0044, 0.2064, 0.517], ["H", "2i", 0.172, 0.6145, 0.4935], ["H", "2i", 0.2698, 0.571, 0.7902], ["H", "2i", 0.2704, 0.5688, 0.9555], ["H", "2i", 0.3336, 0.7382, 0.5998], ["H", "2i", 0.3272, 0.3854, 0.3432], ["H", "2i", 0.393, 0.9818, 0.6269], ["Cu", "2i", 0.423, 0.8678, 0.9546], ["C", "2i", 0.0765, 0.8844, 0.1874], ["C", "2i", 0.0972, 0.7396, 0.1762], ["C", "2i", 0.1359, 0.071, 0.8771], ["C", "2i", 0.2301, 0.1346, 0.268], ["C", "2i", 0.2598, 0.9853, 0.2599], ["C", "2i", 0.2984, 0.6965, 0.2385], ["C", "2i", 0.3009, 0.2568, 0.6343], ["C", "2i", 0.3064, 0.5399, 0.227], ["C", "2i", 0.4642, 0.9407, 0.3197], ["C", "2i", 0.4845, 0.7965, 0.3093], ["O", "2i", 0.1381, 0.1572, 0.5587], ["O", "2i", 0.1778, 0.7019, 0.5599], ["O", "2i", 0.2356, 0.6256, 0.8725], ["O", "2i", 0.2798, 0.3828, 0.6572], ["O", "2i", 0.2983, 0.1663, 0.9416], ["O", "2i", 0.2984, 0.4667, 0.1088], ["O", "2i", 0.3024, 0.4905, 0.3518], ["O", "2i", 0.3824, 0.2342, 0.334]], "relaxed_in": "r²SCAN+rVV10", "starting_structure": "a measured one from the Crystallography Open Database"}, "ground_state": {"method": "r²SCAN+rVV10", "program": "dft", "energy_above_hull_meV_per_atom": 172, "magnetic_order": "none"}, "notes_on_the_results": {"notes": ["By Löwdin's projections, Cu's d orbitals hold 9.70 electrons, and dxy + dx²−y² − (dxz + dyz)/2 − dz² is −0.08, with z along the axis of Vzz. These counts move charge from anions to cations, so they compare only between sites with like neighbours, and to about 0.03 electron. A positive imbalance makes Vzz more positive, but uneven p orbitals, which aren't counted, often outweigh it.", "Where the asymmetry is near 1, Vzz's sign and axis say little.", "The remaining notes are on the crystal's structure and ground state.", "Its volume ends 7% smaller than in the measured structure from which it began. The calculation leaves out thermal and zero-point expansion."]}, "run_times": {"this_property": ["r²SCAN+rVV10 single point with electric field gradients (60 atoms, 72 k-points): 47 s on 16 vCPUs (Intel Xeon).", "r²SCAN+rVV10 single point (60 atoms, 72 k-points): 82 s on 16 vCPUs (Intel Xeon).", "Together these used 34 vCPU-minutes."]}}